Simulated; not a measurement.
{"reaction": "GaH2(OtBu) → GaH2(OH) + Me2C=CH2", "what": "Loss of an alkene from OtBu in (tert-butoxo)dihydridogallium, in the gas", "ligands": {"OtBu": "tert-butoxo", "OH": "hydroxo"}, "about": "Each species is calculated as one uncharged molecule in vacuum, in its lowest form found, whatever its form in a real solid, liquid or vapour. Molecules are chosen to fill series, and some have never been made.", "series": ["Loss of an alkene from OtBu in MH2(OtBu), in the gas", "Loss of an alkene from X in GaH2X, in the gas", "Loss of an alkene from OtBu in Ga(OtBu)Z2, in the gas"], "method": {"program": "The DFT code, in Gaussian basis sets, with all electrons and scalar relativity (X2C).", "structures": "Shapes, conformers and spins were searched with the learned potential OrbMol-v2. The lowest few of each spin were then relaxed in PBE0-D3(BJ), which also gave the harmonic vibrations. That used x2c-TZVPPall on C and H, and the energies' basis on other atoms.", "energies": "Single points on those structures, each with a search for lower electronic states, in x2c-TZVPPall (quadruple zeta from K on) with added diffuse functions, and with no counterpoise correction. Open shells are unrestricted, and so is a singlet where that lowers it. Each species has the spin that is lowest in ωB97M-V, which is the main method. ωB97M(2) is a double hybrid.", "CCSD(T)": "On restricted Hartree–Fock orbitals, in x2c-TZVPPall, plus MP2's change on going to x2c-QZVPPall with added diffuse functions. Hf to Hg instead have cc-pwCVTZ-PP and cc-pwCVQZ-PP, with core potentials. The valence is correlated, with any shells just under it, and the rest is frozen. It isn't extrapolated to a complete basis.", "thermal_terms": "An ideal gas at 1 bar, of rigid rotors with PBE0-D3(BJ)'s unscaled harmonic vibrations. The entropy of modes under about 100 cm⁻¹ is damped by Grimme's formula. Only one conformer counts, so entropies and free energies of floppy molecules are rough. All the methods share these terms, and the spin–orbit shift.", "charges_and_bond_orders": "Intrinsic charges and spin populations come from the DFT code's own form of intrinsic atomic orbitals, and bond orders are Wiberg–Mayer indices in similar orbitals.", "spin_orbit_coupling": "Only degenerate radicals' first-order lowering is counted, from their PBE0 orbitals, or for a free atom from the DFT code's built-in PBE atom."}, "check_against_measurements": "This kind of step is unchecked, as the check had no such case. On 16 measured enthalpies of reductive elimination (of H2, CH4, SiH4 or a halogen, mostly from groups 13 and 14), ωB97M-V is off by a mean of 11 kJ/mol (3.7%), and passes the marks that were set beforehand.", "check_of_the_search": "Of 139 random reactions that were searched again, with 2.5 times the effort and other random starts, 0 of 263 species and 2 of 32 saddles came out over 4 kJ/mol lower. The largest fall in a barrier was 41 kJ/mol (13%). The reaction enthalpies moved by a mean of 0.1 kJ/mol (0.04%). That leaves out 1 whose repeat hadn't ended.", "products_less_reactants": {"enthalpy_at_298_K_kJ_per_mol": {"ωB97M-V": 57.7, "PBE0-D3(BJ)": 61.6, "r²SCAN-D4": 59.7, "ωB97M(2)": 60.2, "CCSD(T)": 57.0}, "agreement": "The 5 values agree on its sign. They span 5 kJ/mol, or 8% of ωB97M-V's.", "its_parts_kJ_per_mol": {"ωB97M-V electronic energy": 66.3, "spin–orbit shift": 0.0, "PBE0-D3(BJ) zero-point energy": -11.4, "heating to 298 K": 2.7}, "PBE0-D3(BJ)_entropy_at_298_K_J_per_mol_K": 173, "ωB97M-V_Gibbs_energy_at_1_bar_kJ_per_mol": {"298 K": 6, "500 K": -30, "700 K": -65}, "D3(BJ)_dispersion's_part_of_PBE0's_value_kJ_per_mol": 11.5}, "barrier": {"path": "One step, in the reactant's spin, in which a hydrogen moves from the alkyl group's second carbon to the ligand's donor atom, whose bond to that group breaks. No other mechanism was searched, and one may be faster.", "search": "It's the lowest found in 24 tries with the learned potential OrbMol-v2, refined in PBE0-D3(BJ). Only the potential's own saddle, which lies close by, was followed downhill to both sides.", "check_against_measurements": "This kind of step is unchecked, as the check had no such case. A check on 9 measured activation energies (of β-hydride elimination from alkyls of B, Al and Ga, and of the decay of SiH4, Si2H6 and GeH4) missed its marks, as only 5 gave a saddle in PBE0. With ωB97M-V added for such saddles, 9 of the same cases give one, and ωB97M-V is off by a mean of 10 kJ/mol (6.3%), and most on Si2H6, whose saddle lies under its products. Its changes between like molecules are 83% off, and too few are clear for a verdict.", "from_the_separate_reactants_to_the_saddle_without_tunnelling": {"enthalpy_at_298_K_kJ_per_mol": {"ωB97M-V": 248.5, "PBE0-D3(BJ)": 239.0, "r²SCAN-D4": 222.3, "ωB97M(2)": 247.9, "CCSD(T)": 253.2}, "agreement": "The 5 values agree on its sign. They span 31 kJ/mol, or 12% of ωB97M-V's.", "its_parts_kJ_per_mol": {"ωB97M-V electronic energy": 268.2, "spin–orbit shift": 0.0, "PBE0-D3(BJ) zero-point energy": -21.2, "heating to 298 K": 1.5}, "PBE0-D3(BJ)_entropy_at_298_K_J_per_mol_K": 15, "ωB97M-V_Gibbs_energy_at_1_bar_kJ_per_mol": {"298 K": 244, "500 K": 242, "700 K": 239}, "D3(BJ)_dispersion's_part_of_PBE0's_value_kJ_per_mol": 0.8}, "saddle_in_PBE0-D3(BJ)": {"imaginary_wavenumber_cm⁻¹": 1683, "breaking": [{"bond": "C–H", "length_Å": 1.317, "order": 0.46}, {"bond": "O–C", "length_Å": 2.03, "order": 0.36}], "forming": [{"bond": "O–H", "length_Å": 1.313, "order": 0.34}], "moving_hydrogen's_intrinsic_charge_e": 0.33, "centre's_intrinsic_charge_e": 0.69, "atoms_Å": "Ga 0.000 0.000 0.000; H -0.983 0.059 1.200; H -0.413 0.143 -1.496; C 3.594 -1.371 -1.260; C 3.564 -0.073 -0.534; C 3.377 1.157 -1.349; C 4.084 0.017 0.778; O 1.721 -0.225 0.303; H 4.565 -1.454 -1.762; H 3.498 -2.207 -0.570; H 2.813 -1.431 -2.016; H 2.583 1.039 -2.085; H 4.313 1.350 -1.886; H 3.168 2.020 -0.719; H 4.603 -0.848 1.176; H 4.440 0.984 1.115; H 2.798 -0.090 1.042"}}, "rates": {"method": "Transition-state theory for this one path, with no tunnelling or recrossing. It's capped where the step or its reverse would outrun the collisions of hard spheres 5 Å across. It's the forward rate alone, in the high-pressure limit, so a small molecule at a reactor's pressure can be far slower, and a surface far faster. The rates aren't checked against measurements, and an error of 10 kJ/mol changes one 8-fold at 300 °C. The methods share their entropies, whose error can be tenfold too, and isn't in the spread.", "200 °C": {"log10_of_the_rate_per_s": {"ωB97M-V": -13.7, "PBE0-D3(BJ)": -12.7, "r²SCAN-D4": -10.8, "ωB97M(2)": -13.7, "CCSD(T)": -14.2}, "spread_across_methods_in_powers_of_ten": 3.4, "in_ωB97M-V": {"set_by": "the saddle", "ΔH_kJ_per_mol": 249, "log10_of_the_prefactor_of_exp(−ΔH/RT)_per_s": 13.8}}, "300 °C": {"log10_of_the_rate_per_s": {"ωB97M-V": -8.9, "PBE0-D3(BJ)": -8.0, "r²SCAN-D4": -6.5, "ωB97M(2)": -8.8, "CCSD(T)": -9.3}, "spread_across_methods_in_powers_of_ten": 2.8, "in_ωB97M-V": {"set_by": "the saddle", "ΔH_kJ_per_mol": 249, "log10_of_the_prefactor_of_exp(−ΔH/RT)_per_s": 13.8}}, "400 °C": {"log10_of_the_rate_per_s": {"ωB97M-V": -5.5, "PBE0-D3(BJ)": -4.7, "r²SCAN-D4": -3.4, "ωB97M(2)": -5.4, "CCSD(T)": -5.8}, "spread_across_methods_in_powers_of_ten": 2.4, "in_ωB97M-V": {"set_by": "the saddle", "ΔH_kJ_per_mol": 249, "log10_of_the_prefactor_of_exp(−ΔH/RT)_per_s": 13.9}}}, "species": [{"species": "GaH2(OtBu)", "name": "(tert-butoxo)dihydridogallium", "formula": "C4H11GaO", "spin": "singlet", "starts_relaxed": {"by the learned potential": 32, "by DFT, until clearly higher": 2}, "in_PBE0-D3(BJ)": {"bonds_to_the_centre": [{"ligand": "H", "count": 2, "distances_Å": {"Ga–H": 1.541}, "bond_order": 0.94, "relaxed_force_constant_N_per_m": 240, "ligand's_intrinsic_charge_e": -0.14}, {"ligand": "OtBu", "count": 1, "distances_Å": {"Ga–O": 1.776}, "bond_order": 0.91, "relaxed_force_constant_N_per_m": 367, "ligand's_intrinsic_charge_e": -0.4}], "angles_degrees": {"H–Ga–H": [128], "H–Ga–O": [112, 120]}, "centre's_charge_e": {"intrinsic": 0.72, "Bader": 1.39}, "dipole_moment_D": 1.12, "highest_filled_level_eV": -7.75, "orbital_gap_eV": 6.57, "zero_point_energy_kJ_per_mol": 365.4, "entropy_at_298_K_J_per_mol_K": 379, "strongest_harmonic_infrared_bands_[cm⁻¹,km/mol]": [[733, 181], [1008, 123], [1225, 122], [1995, 127], [2035, 142]], "atoms_Å": "Ga 0.000 0.000 0.000; H -1.108 0.120 1.065; H -0.151 -0.101 -1.538; C 2.925 -1.421 -0.736; C 2.859 -0.110 0.039; C 3.020 1.074 -0.905; C 3.940 -0.079 1.109; O 1.620 -0.016 0.729; H 3.893 -1.541 -1.226; H 2.775 -2.264 -0.059; H 2.152 -1.452 -1.509; H 2.248 1.059 -1.679; H 3.992 1.053 -1.403; H 2.939 2.010 -0.349; H 4.935 -0.148 0.664; H 3.875 0.849 1.679; H 3.808 -0.914 1.799"}}, {"species": "GaH2(OH)", "name": "dihydrido(hydroxo)gallium", "formula": "H3GaO", "spin": "singlet", "starts_relaxed": {"by the learned potential": 24, "by DFT, until clearly higher": 3}, "in_PBE0-D3(BJ)": {"bonds_to_the_centre": [{"ligand": "H", "count": 2, "distances_Å": {"Ga–H": 1.54}, "bond_order": 0.94, "relaxed_force_constant_N_per_m": 242, "ligand's_intrinsic_charge_e": -0.16}, {"ligand": "OH", "count": 1, "distances_Å": {"Ga–O": 1.781}, "bond_order": 0.92, "relaxed_force_constant_N_per_m": 371, "ligand's_intrinsic_charge_e": -0.44}], "angles_degrees": {"H–Ga–H": [129], "H–Ga–O": [113, 117]}, "centre's_charge_e": {"intrinsic": 0.78, "Bader": 1.39}, "dipole_moment_D": 1.5, "highest_filled_level_eV": -8.58, "orbital_gap_eV": 7.33, "zero_point_energy_kJ_per_mol": 70.8, "entropy_at_298_K_J_per_mol_K": 263, "strongest_harmonic_infrared_bands_[cm⁻¹,km/mol]": [[472, 96], [682, 174], [854, 101], [1998, 145], [2044, 126]], "atoms_Å": "Ga 0.000 0.000 0.000; H 0.394 -1.462 -0.280; H 0.670 1.308 -0.489; O -1.439 0.155 1.039; H -1.697 1.058 1.222"}}, {"species": "Me2C=CH2", "name": "isobutene", "formula": "C4H8", "smiles": "C=C(C)C", "spin": "singlet"}], "run_times": ["search over shapes, conformers and spins, with the learned potential OrbMol-v2, 3 runs (5 to 17 atoms): 18 to 127 s each on 4 vCPUs (AMD EPYC, Intel Xeon).", "PBE0-D3(BJ) relaxations and vibrations, in the DFT code (17 atoms): 117 s on 8 vCPUs (AMD EPYC).", "single points in four functionals, with PBE0's charges and bond orders, in the DFT code, 2 runs (17 atoms): 75 to 85 s each on 8 vCPUs (AMD EPYC).", "PBE0-D3(BJ) relaxations and vibrations, in the DFT code, 2 runs (5 to 12 atoms): 16 to 88 s each on 4 vCPUs (AMD EPYC).", "single points in four functionals, with PBE0's charges and bond orders, in the DFT code, 2 runs (5 to 12 atoms): 28 to 53 s each on 4 vCPUs (AMD EPYC).", "CCSD(T) in a triple-zeta basis, and MP2 in a quadruple-zeta one, in the DFT code, 2 runs (17 atoms): 124 to 140 s each on 16 vCPUs (AMD EPYC).", "CCSD(T) in a triple-zeta basis, and MP2 in a quadruple-zeta one, in the DFT code (5 atoms): 12 s on 4 vCPUs (AMD EPYC).", "CCSD(T) in a triple-zeta basis, and MP2 in a quadruple-zeta one, in the DFT code (12 atoms): 16 s on 8 vCPUs (AMD EPYC).", "search for the saddle point, with the learned potential OrbMol-v2 (17 atoms): 204 s on 4 vCPUs (AMD EPYC).", "PBE0-D3(BJ) saddle search and vibrations, in the DFT code (17 atoms): 75 s on 8 vCPUs (AMD EPYC)."]}